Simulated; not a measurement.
{"formula": "BaO", "space_group": "P6_3/mmc", "property": "band gap under pressure", "method": {"name": "r²SCAN+rVV10, from cells of slightly less and more volume with the shape and atoms relaxed, at 0 K", "program": "dft", "known_error": "In our tests of r²SCAN on nine mostly stiff crystals without moments, the gap's dE/d ln V was on average 1.0 eV from the measured one and its dE/dP 7 meV per GPa, though a soft crystal's error per GPa can be many times that."}, "notes": ["The remaining notes are on the crystal's structure and ground state.", "The gap in r²SCAN+rVV10 is typically 20 to 30% too narrow, by our tests."], "caution": "Some of these results are doubtful; see the notes after them.", "values": {"gap_slope_with_pressure_meV_per_GPa": 3.7, "gap_slope_with_log_volume_eV": -0.23, "least_direct_gap_slope_with_log_volume_eV": -0.28, "hydrostatic_bulk_modulus_GPa": 63.0}, "measured": ["Measured on BaO (Fm-3m): bulk modulus 68.5 GPa.", "Measured on BaO (rock salt, Fm-3m): bulk modulus 73.97 GPa (296 K, adiabatic, Hill average of single-crystal constants, ultrasonic pulse).", "Measured on BaO (6-coordinated, Fm-3m): bulk modulus 66.2 GPa."], "structure": {"cell": {"a": 4.519, "c": 5.552}, "sites": [["Ba", "2c", "1/3", "2/3", 0.25], ["O", "2d", "1/3", "2/3", 0.75]], "relaxed_in": "r²SCAN+rVV10", "starting_structure": "a calculated one from the Materials Project"}, "ground_state": {"method": "r²SCAN+rVV10", "program": "dft", "energy_above_hull_meV_per_atom": 69, "band_gap_eV": 2.39, "magnetic_order": "none"}, "notes_on_the_results": {"notes": ["With 2% less and more volume (steps of 0.02 in ln V), and the shape and atoms relaxed, the pressure changes by +1.31 and −1.21 GPa, which is a bulk modulus of 63.0 GPa. Each 1% of volume changes a by 0.35% and c by 0.30%.", "The r²SCAN+rVV10 gap changes by +2 meV when squeezed and by −7 meV when stretched, so dE/d ln V is −0.23 eV and dE/dP is 3.7 meV per GPa. The two sides differ, so that slope is rough.", "The least direct gap changes by +5 meV when squeezed and by −7 meV when stretched, so its dE/d ln V is −0.28 eV and its dE/dP is 4.5 meV per GPa.", "A slope of under 1 eV in the volume is within the method's error, so even its sign is unsure.", "The remaining notes are on the crystal's structure and ground state.", "The crystal's relaxation began in space group P6_3mc with 4 atoms in the primitive cell, and ended within 0.03 Å of the higher symmetry of space group P6_3/mmc.", "The crystal lies 69 meV per atom above another structure of this formula, a measured one (COD 9008599) in space group Fm-3m."]}, "run_times": {"this_property": ["r²SCAN+rVV10 relaxation in a fixed cell, 5 runs (4 atoms, 448 k-points, 1 step): 7 to 9 s each on 4 vCPUs (AMD EPYC), summing to 42 s.", "r²SCAN+rVV10 single point with band energies, 3 runs (4 atoms, 100 k-points, bands at 52 k-points): 7 to 8 s each on 4 vCPUs (AMD EPYC), summing to 23 s.", "Together these used 4.3 vCPU-minutes."]}}